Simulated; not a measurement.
{"formula": "Li4PdNp3S8", "space_group": "C2/m", "property": "relaxed structure and formation energy", "method": {"name": "r²SCAN", "program": "dft", "known_error": "On compounds of Pa to Cm in our tests, with or without rVV10, it missed over 50 measured formation enthalpies by 0.07 to 0.08 eV per atom and 147 volumes by 2.2% on average."}, "notes": ["A learned potential took the relaxation's first steps, and DFT finished it. No distortion of lower symmetry was looked for, except any that an order of spins or orbitals brings, so the crystal may be unstable against one.", "The values with spin–orbit coupling rest on a further run, with no atom moved and the spins started along c. All the others leave it out. With Pa to Cm we haven't tested the coupling's effect on the formation energy against measurement, and it can differ much between functionals and between programs.", "The hull is built from a list of measured and predicted phases of these elements, in the same method. Most of those were relaxed by a learned potential and then loosely by DFT, which in a few left the potential's cell as it was.", "In our tests the cohesive energies of 22 transition metals missed by 0.4 eV per atom on average, and a compound carries its elements' errors in proportion.", "In our tests the cohesive energies of Th to Cm missed by up to 1 eV per atom.", "The states at the Fermi level are averaged over about 0.1 eV.", "A label such as Li1 counts that element's sites, in the structure's order.", "The formation energy is relative to bcc Li, fcc Pd (ferromagnetic in r²SCAN, unlike the real metal; the moments lower that metal by about 10 meV per Pd atom), α-Np and orthorhombic S₈.", "Our list of phases has no other structure of this formula, so none was compared.", "A partly filled 5f shell has several states in r²SCAN, and a calculation can end in one that is up to 0.1 eV per atom above the lowest, with another gap and another ranking of the magnetic orders. An order of the 5f electrons can distort a crystal far more here than it really does: in our tests it strained a cubic one by 3.5%.", "The moments on neptunium are the spins alone, without the orbital moment, which opposes the spin and is usually as large or larger. The real moments on neptunium, and their order, may be quite different, or they may vanish.", "Neptunium has no stable isotope, so this crystal is radioactive.", "r²SCAN puts the filled 5f levels of neptunium too high and the empty ones too low, which can close a gap, and then makes its magnetic order unreliable.", "r²SCAN can give a metal moments that are too large, or that the real one lacks, and can choose the wrong order."], "caution": "Some of these results are doubtful; see the notes after them.", "values": {"formation_energy_eV_per_atom": -1.604, "energy_above_hull_meV_per_atom": 76, "cohesive_energy_eV_per_atom": 4.55, "band_gap_eV": 0.0, "states_at_fermi_level_per_eV_per_atom": 0.44, "unenhanced_sommerfeld_coefficient_mJ_per_K2_per_mol_of_atoms": 1.04, "density_g_per_cm3": 5.57, "volume_Å3_per_atom": 20.53, "magnetic_order": "ferrimagnetic", "kind_of_order_is_decided_in_this_method": true, "net_moment_μB_per_formula_unit": 3.25, "formation_energy_with_spin_orbit_eV_per_atom": -1.583, "band_gap_with_spin_orbit_eV": 0.0, "states_at_fermi_level_with_spin_orbit_per_eV_per_atom": 0.43, "dimensions_of_bonding": 3, "is_polar": false, "nearest_neighbours_Å": {"Li–S": 2.43, "Pd–S": 2.44, "Np–S": 2.72}, "neighbours": {"Li1": "6 S (4 at 2.62 and 2 at 2.92 Å) [LiS₆ octahedron, uneven bonds, angles 80 to 100°]", "Li2": "6 S (2 at 2.43 and 4 at 2.92 Å, the nearest two 180° apart) [LiS₆ octahedron, uneven bonds, angles 87 to 93°]", "Li3": "6 S (2 at 2.61, 2 at 2.71 and 2 at 2.95 Å) [LiS₆ octahedron, uneven bonds, angles 84 to 96°]", "Pd": "6 S (4 at 2.44 and 2 at 3.30 Å) [PdS₄ square]", "Np1 and Np2": "6 S at 2.72 to 2.81 Å [NpS₆ octahedron, angles 80 to 100°]", "S1": "3 Li (2 at 2.61 and 1 at 2.92 Å) and 3 Np (2 at 2.75 and 1 at 2.81 Å)", "S2": "3 Li (1 at 2.43 and 2 at 2.71 Å), 2 Np at 2.72 Å and 1 Pd at 3.30 Å", "S3": "1 Pd at 2.44 Å, 3 Li (1 at 2.62, 1 at 2.92 and 1 at 2.95 Å) and 2 Np at 2.76 and 2.80 Å"}, "shortest_distances_of_other_pairs_Å": {"Li–Pd": 3.77, "Li–Np": 3.77, "Li–Li": 3.8, "Pd–Np": 3.8, "Np–Np": 3.8}, "lowest_mixture_of_other_formulas": [{"formula": "Np3S5", "space_group": "Pnma", "share_of_atoms": 0.333, "formation_energy_eV_per_atom": -2.105, "structure_is_from": "the Materials Project"}, {"formula": "Li2S", "space_group": "Fm-3m", "share_of_atoms": 0.25, "formation_energy_eV_per_atom": -1.511, "structure_is_from": "the Materials Project"}, {"formula": "Li2NpS3", "space_group": "Cmmm", "share_of_atoms": 0.25, "formation_energy_eV_per_atom": -1.715, "structure_is_from": "our own calculations"}, {"formula": "Pd3NpS4", "space_group": "Pm-3n", "share_of_atoms": 0.167, "formation_energy_eV_per_atom": -1.031, "structure_is_by_analogy": true}], "energy_above_that_mixture_meV_per_atom": 76}, "structure": {"cell": {"a": 13.542, "b": 7.6, "c": 7.547, "beta": 122.23}, "sites": [["Li", "2a", 0, 0, 0], ["Li", "2b", 0, 0.5, 0], ["Li", "4f", 0.25, 0.25, 0.5], ["Pd", "2c", 0, 0, 0.5], ["Np", "2d", 0, 0.5, 0.5], ["Np", "4e", 0.25, 0.25, 0], ["S", "4i", 0.2547, 0, 0.2673], ["S", "4i", 0.2878, 0, 0.7856], ["S", "8j", 0.0068, 0.2213, 0.7406]], "relaxed_in": "r²SCAN", "before_relaxation": {"source": "a calculated one from the Alexandria database", "left_out_as_compressed": true, "compared_with": "the relaxed cell, which is over 3% larger"}}, "notes_on_the_results": {"notes": ["The crystal's relaxation moved far from the starting structure.", "The crystal's relaxation began in space group R-3m with 16 atoms in the primitive cell, and didn't keep that symmetry.", "Through their 6 S, Li1 and Li3 each share edges with 6 Li, 2 Pd and 4 Np, and corners with 6 Np. Through its 6 S, Li2 shares edges with 6 Li and 6 Np, and corners with 6 Pd. Through its 6 S, Pd shares edges with 6 Li and 6 Np, and corners with 6 Li. Through its 6 S, each Np shares edges with 6 Li, 2 Pd and 4 Np, and corners with 6 Li.", "Against the structure on which the magnetic orders were first compared, the lowest one's relaxation strains the crystal by up to 5.7% and shifts atoms by up to 0.43 Å."]}, "run_times": {"relaxation_and_ground_state": ["The learned potential PET-OMat, first guess at the structure, which DFT may not use (16 atoms): 8 s on 4 vCPUs (AMD EPYC).", "r²SCAN single point (16 atoms, 3×3×3 k-mesh, spin-polarised): 45 s on 4 vCPUs (Intel Xeon).", "r²SCAN single point, 12 runs (spin-polarised): from 15 s (16 atoms, 5×5×5 k-mesh, light settings) to 18 min (32 atoms, 108 k-points, light settings) on 16 vCPUs, summing to 35 min.", "r²SCAN single point (16 atoms, 675 k-points, spin-polarised): 5.0 min on 32 vCPUs (AMD EPYC).", "r²SCAN relaxation, 2 runs (16 atoms, 5×5×5 k-mesh, spin-polarised): 97 s (7 steps) and 29 min (14 steps) on 16 vCPUs (Intel Xeon).", "r²SCAN relaxation, 2 runs (spin-polarised): 10 min (16 atoms, 675 k-points, 4 steps) and 35 min (32 atoms, 75 k-points, 10 steps) on 32 vCPUs.", "r²SCAN single point, with its SCF unconverged, 2 runs (spin-polarised): 10 min (16 atoms, 675 k-points) and 11 min (32 atoms, 108 k-points, light settings) on 16 vCPUs.", "r²SCAN relaxation, with its SCF unconverged, 3 runs (spin-polarised): from 3.0 min (16 atoms, 5×5×5 k-mesh) to 14 min (32 atoms, 75 k-points) on 16 vCPUs (Intel Xeon), summing to 24 min.", "r²SCAN single point with band energies, with its SCF unconverged, 2 runs (16 atoms, 675 k-points, spin-polarised): 4.5 min (bands at 41 k-points) and 4.7 min (bands at 220 k-points) on 16 vCPUs (AMD EPYC).", "r²SCAN single point with band energies, 2 runs (16 atoms, 675 k-points, spin-polarised): 4.8 min (bands at 220 k-points) and 5.8 min (bands at 41 k-points) on 32 vCPUs (AMD EPYC).", "r²SCAN single point with density of states (16 atoms, 60 k-points, 480-point k-mesh for the density of states, spin-polarised): 99 s on 16 vCPUs (AMD EPYC).", "r²SCAN+SOC single point with density of states (16 atoms, 60 k-points, 480-point k-mesh for the density of states): 14 min on 16 vCPUs (AMD EPYC).", "Together these used 69 vCPU-hours."]}}